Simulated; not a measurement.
{"step": "SiFI* → SiF* + I*", "face": "NiSi(010)", "about": "Part of a network of reactions for the thermal atomic layer deposition of NiSi on itself. The slab was cut from the crystal at rev-vdW-DF2's lattice (a = 5.156, b = 3.364, c = 5.600 Å), and is 6.7 Å thick, with its lowest 40% of atoms held and Ni and Si outermost. In rev-vdW-DF2 its surface energy is 16% above that of the lowest face that was tried, (111), at chemical potentials midway between those of the film's equilibria with its two neighbouring solids. In rev-vdW-DF2's tests of this slab with Cl, CO and an adatom, a finer k-mesh than the energies' moved an energy of adsorption by up to 0.01 eV (0.9%), a wider cell (where the site was the same) by 0.05 eV (3.9%), and more held layers by 0.03 eV (2.3%), where the percentages are of those energies' mean size. Large adsorbates in the wide cell also shift the top atoms sideways, by up to 0.5 Å, which those tests don't cover. ", "method": "Plane-wave PAW DFT in our DFT code. rev-vdW-DF2 made the structures and vibrations, from starts that learned potentials proposed, and r²SCAN+rVV10, optB88-vdW and RPBE are single points on those structures. optB88-vdW is close kin to rev-vdW-DF2, so their agreement shows little, and RPBE has no dispersion, so it binds large fragments too weakly. A star marks what is adsorbed. Each fragment is alone in its cell on a clean face, where a film that grows is crowded and rough. Energies are electronic, with no zero-point energy unless they say so. The slab is Ni40Si40, with its lowest 32 atoms held, in a cell of 1.16 nm² by 22.5 Å, with a dipole correction. Its k-mesh is 2×2 shifted for structures and 3×3 shifted for energies, which are extrapolated from a Gaussian smearing of 0.2 eV. Each energy had a search for lower electronic states. rev-vdW-DF2's also tested for a magnet, and the other methods have spin only where it found one. Wavenumbers are with the slab held still, so by the reduced mass the stretch of a bond to one of its atoms is too low, by up to about half where that atom is much the lighter. Reactants and products are each at their lowest found, and apart, from runs that aren't among those timed here. Atoms count as bonded within 1.22 times the sum of their covalent radii plus 0.1 Å, and hollows of different stacking aren't told apart.", "search": "The learned potential PET-MAD began 18 scans and 40 guesses with the bonds half made, and refined the lowest, which it also tried at 24 other places. Another learned potential climbed from 32 copies of the lowest tops. DFT tried 3 of the lowest paths, and a lower one may exist. Moves between sites and conformers are taken to be faster than the step. One calculator jumped between all these structures, which is the likely cause of any warning on its trajectory's energy.", "known_errors": ["Against 15 barriers of small molecules on Ru, Rh, Ir and NiAl, derived from measurements (three are those of functionals that match molecular beams, one of them RPBE), the mean absolute error was 0.41 eV (46% of the mean size) in rev-vdW-DF2, 0.50 (55%) in r²SCAN+rVV10, 0.35 (39%) in optB88-vdW and 0.16 (18%) in RPBE. On average rev-vdW-DF2 put the 7 from the gas 0.56 eV (77%) too low, the 5 splittings on the surface 0.29 eV (31%) too low and the 3 recombinations 0.28 eV (22%) too high. In rev-vdW-DF2, 29 differences between them of over 0.2 eV (0.87 on average) were 58% off, and 86% had the right sign. So rev-vdW-DF2 missed our pass mark (0.2 eV and 25%, with differences under 50% off and 85% right in sign). RPBE met it. Trends between faces are barely tested. No measured case had a halogen, a precursor or a large ligand, or was on Mo or a silicide.", "A random 162 steps were searched again on PET-MAD alone, about three times as hard and from another seed. In rev-vdW-DF2 its top was over 0.1 eV lower (about 14% of a typical barrier) in 24, and that much higher in 11. Only 10 of the lower ones were converged saddles that lead to the products, and those were at most 0.5 eV lower.", "As a test of the program alone, VASP made r²SCAN+rVV10 single points on the same structures for 1099 steps of smaller fragments without spin. Its barriers differed from our DFT code's by a mean 0.004 eV (0.6% of their mean size), and by at most 0.03."], "outcome": "The top is a saddle that was converged on DFT's forces, with a negative curvature along its mode. DFT relaxations from its two sides gave the structures before and after it. Those could stop at 0.05 eV/Å, so either may be a shelf and no true minimum.", "top_above_the_reactants_eV": {"rev-vdW-DF2": 0.22, "r²SCAN+rVV10": 0.32, "optB88-vdW": 0.24, "RPBE": 0.26, "range": "0.10 eV, 38% of their mean size (0.10 eV without RPBE)"}, "reaction_energy_eV": {"rev-vdW-DF2": -0.35, "r²SCAN+rVV10": -0.32, "optB88-vdW": -0.29, "RPBE": -0.32, "range": "0.06 eV, 19% of their mean size (0.06 eV without RPBE)", "signs": "agree"}, "rates": {"about": "By transition-state theory, at kT/h over the highest in free energy of the top and the two sides, with no tunnelling, diffusion or count of equivalent paths. Where two fragments meet, a constant is per site, and is to be multiplied by both coverages. The adsorbate's atoms vibrate harmonically on a rigid slab, with imaginary modes and those under 50 cm⁻¹ raised to that, which understates the entropy of what is loosely bound.", "°C": [200, 300, 400], "forward": {"rev-vdW-DF2_zero_point_change_to_the_top_eV": -0.02, "rev-vdW-DF2_prefactor_over_the_top_at_300_°C_per_s": "5.4e+12", "log10_rate_constant_per_s": {"rev-vdW-DF2": [10.5, 11.0, 11.2], "r²SCAN+rVV10": [9.5, 10.1, 10.5], "optB88-vdW": [10.3, 10.7, 11.1], "RPBE": [10.1, 10.6, 10.9], "range": [1.0, 0.9, 0.7], "range_without_RPBE": [1.0, 0.9, 0.7]}}, "backward": {"rev-vdW-DF2_zero_point_change_to_the_top_eV": -0.01, "rev-vdW-DF2_prefactor_over_the_top_at_300_°C_per_s": "3.5e+12", "log10_rate_constant_per_s": {"rev-vdW-DF2": [6.6, 7.6, 8.4], "r²SCAN+rVV10": [5.8, 7.0, 7.8], "optB88-vdW": [7.0, 7.9, 8.6], "RPBE": [6.4, 7.5, 8.3], "range": [1.2, 0.9, 0.8], "range_without_RPBE": [1.2, 0.9, 0.8]}}}, "in_rev-vdW-DF2": {"apart": {"SiFI*": "Si to 2 Si; I to 1 Ni", "SiF*": "Si to 2 Ni and 2 Si", "I*": "I to 1 Ni and 2 Si"}, "along_the_path": {"before": {"eV_against_the_top_on_the_structures_mesh": -0.21, "parting_Si2–I3_Å": 2.57, "bonded": "Si to 2 Si; I to 1 Ni"}, "top": {"eV_against_the_top_on_the_structures_mesh": 0.0, "parting_Si2–I3_Å": 2.95, "bonded": "Si to 2 Si; I to 1 Ni"}, "after": {"eV_against_the_top_on_the_structures_mesh": -0.59, "parting_Si2–I3_Å": 4.14, "bonded": "Si to 2 Ni and 2 Si; I to 2 Ni and 1 Si"}}, "at_the_top": {"bonds_to_the_slab_Å": {"Si2–Si(s)": [2.33, 2.34], "I3–Ni(s)": [2.58]}, "own_bonds_Å": {"F1–Si2": 1.61, "Si2–I3": 2.95}, "bader_charge_e": -0.27, "bader_charges_e": {"F1": -0.86, "Si2": 0.9, "I3": -0.31}, "work_function_eV": {"clean": 5.01, "with_it": 5.27}, "d_band_centre_of_the_bonded_atoms_when_clean_eV": -1.77, "largest_move_of_a_slab_atom_Å": 0.28, "wavenumbers_cm-1": "155i 34 55 99 106 126 220 338 834", "structure_Å": "F1 0.00 0.00 2.90; Si2 -0.57 0.38 1.44; I3 -2.81 2.04 2.39; Si(s) 0.00 2.15 0.02; Si(s) -2.24 -0.37 0.00; Ni(s) -3.79 1.37 0.10"}}, "run_times": ["a search for a fragment's poses with the learned potential PET-MAD (83 atoms): 554 s on 16 vCPUs (AMD EPYC).", "a search for a step's saddles with the learned potential PET-MAD (83 atoms): 733 s on 16 vCPUs (AMD EPYC).", "rev-vdW-DF2 search for a saddle and its ends in our DFT code, with the learned potential PET-MAD choosing the steps, 2 runs (83 atoms): 508 to 833 s each on 16 vCPUs (AMD EPYC).", "rev-vdW-DF2 relaxation of a slab in our DFT code (80 atoms): 40 s on 16 vCPUs (Intel Xeon).", "rev-vdW-DF2 single point on a slab in our DFT code, with a search for lower electronic states, 3 runs (80 to 83 atoms): 25 to 987 s each on 16 vCPUs (AMD EPYC, Intel Xeon).", "r²SCAN+rVV10 single point on a slab in our DFT code, with a search for lower electronic states, 2 runs (80 to 83 atoms): 243 to 282 s each on 16 vCPUs (Intel Xeon).", "optB88-vdW single point on a slab in our DFT code, with a search for lower electronic states, 2 runs (80 to 83 atoms): 43 to 48 s each on 16 vCPUs (AMD EPYC, Intel Xeon).", "RPBE single point on a slab in our DFT code, with a search for lower electronic states, 2 runs (80 to 83 atoms): 28 to 87 s each on 16 vCPUs (AMD EPYC, Intel Xeon).", "searches for saddles and their ends with a learned potential, and not DFT (83 atoms): 18 s on one shared H100.", "rev-vdW-DF2 force constants of an adsorbate by finite differences in our DFT code (83 atoms): 338 s on 16 vCPUs (AMD EPYC)."]}